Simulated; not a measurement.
{"formula": "RhSbTe", "space_group": "Pca2_1", "property": "electric field gradients and quadrupole couplings", "method": {"name": "r²SCAN", "program": "dft", "known_error": "In our tests on 74 crystals, 83 quadrupole couplings of various elements lay typically 10% from the measured ones, and within 25% four times in five, though small ones can be far off."}, "notes": ["The gradients are for atoms at rest. Vzz is the tensor's principal value of largest size. A coupling is the size of eQVzz/h, for the isotope's tabulated quadrupole moment Q (Stone, IAEA, INDC(NDS)-0833, 2021).", "Spin–orbit coupling is left out, which can move the gradients at and beside Sb and Te. In our tests it moved some heavy elements' by next to nothing, and Bi's in Bi₂Se₃ by over half."], "caution": "The crystal's structure or ground state is in some doubt; see the notes after the results.", "values": {"sites": {"Rh": {"Vzz_1e21_V_per_m2": -4.66, "asymmetry": 0.11}, "Sb": {"Vzz_1e21_V_per_m2": 30.0, "asymmetry": 0.02, "Vzz_axis": "towards a neighbouring Te", "isotope": "121Sb", "quadrupole_coupling_size_MHz": 394, "highest_NQR_line_MHz": 118}, "Te": {"Vzz_1e21_V_per_m2": 11.2, "asymmetry": 0.07}}}, "structure": {"cell": {"a": 6.448, "b": 6.459, "c": 6.443}, "sites": [["Rh", "4a", 0.0033, 0.2466, 0], ["Sb", "4a", 0.1278, 0.1199, 0.371], ["Te", "4a", 0.1249, 0.6271, 0.1235]], "relaxed_in": "r²SCAN", "starting_structure": "a calculated one from the Alexandria database"}, "ground_state": {"method": "r²SCAN", "program": "dft", "energy_above_hull_meV_per_atom": 0, "magnetic_order": "none"}, "notes_on_the_results": {"notes": ["Among the atoms of Sb, Vzz lies along 4 different directions.", "By Löwdin's projections, Sb's p orbital along the axis of Vzz holds 0.87 electrons, and the two across it 1.16 each on average. These counts move charge from anions to cations, so they compare only between sites with like neighbours, and to about 0.03 electron. In our tests such counts followed large changes of a gradient, but not always those of about 10%.", "The remaining notes are on the crystal's structure and ground state.", "Without spin–orbit coupling, a narrow gap in r²SCAN of a compound of Sb, Te, Hg or Tl can be too wide as well as too narrow."]}, "run_times": {"this_property": ["r²SCAN single point with electric field gradients (12 atoms, 128 k-points): 26 s on 4 vCPUs (AMD EPYC).", "r²SCAN single point (12 atoms, 128 k-points): 44 s on 4 vCPUs (AMD EPYC).", "Together these used 4.7 vCPU-minutes."]}}